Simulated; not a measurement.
{"formula": "YPd15Sn4", "space_group": "P4/mmm", "property": "relaxed structure and formation energy", "method": {"name": "r²SCAN", "program": "dft", "known_error": "On alloys and other crystals with few anions or none in our tests, it missed measured formation enthalpies by 0.05 eV per atom and volumes by 1.5% on average. Its competing phases and elements may have used any of our builds. Put on one zero, their energies agreed within 0.13 meV per atom in nine of ten, but about one magnetic run in fifty ended in another state."}, "notes": ["A learned potential took the relaxation's first steps, and DFT finished it. No distortion of lower symmetry was looked for, except any that an order of spins or orbitals brings, so the crystal may be unstable against one.", "The values with spin–orbit coupling rest on a further run, with no atom moved. All the others leave it out.", "The hull is built from a list of measured and predicted phases of these elements, in the same method. Most of those were relaxed by a learned potential and then loosely by DFT, which in a few left the potential's cell as it was.", "In our tests the cohesive energies of 22 transition metals missed by 0.4 eV per atom on average, and a compound carries its elements' errors in proportion.", "The states at the Fermi level are averaged over about 0.1 eV.", "A label such as Pd1 counts that element's sites, in the structure's order.", "The formation energy is relative to hcp Y (ferromagnetic in r²SCAN, unlike the real metal; the moments lower that metal by about 40 meV per Y atom), fcc Pd (ferromagnetic in r²SCAN, unlike the real metal; the moments lower that metal by about 10 meV per Pd atom) and grey Sn.", "Our list of phases has no other structure of this formula, so none was compared.", "r²SCAN puts grey tin, the reference for Sn, about 0.1 eV per atom too far below white tin, the metal (against the real difference in Mehl et al., arXiv:2010.07168). So a metal's formation energy can be about 0.1 eV too high for each Sn atom, as our fit to measured intermetallics also finds, with a wide scatter. That changes its energy above the hull only where elemental Sn is a competing phase."], "structure": {"cell": {"a": 4.029, "c": 20.022}, "sites": [["Y", "1a", 0, 0, 0], ["Pd", "1c", 0.5, 0.5, 0], ["Pd", "2e", 0, 0.5, 0.5], ["Pd", "2h", 0.5, 0.5, 0.2032], ["Pd", "2h", 0.5, 0.5, 0.4007], ["Pd", "4i", 0, 0.5, 0.1049], ["Pd", "4i", 0, 0.5, 0.3017], ["Sn", "2g", 0, 0, 0.2029], ["Sn", "2g", 0, 0, 0.401]], "relaxed_in": "r²SCAN", "before_relaxation": {"source": "a calculated one from the Alexandria database", "space_group": "P4/mmm", "cell": {"a": 4.064, "c": 20.257}, "sites": [["Y", "1a", 0, 0, 0], ["Pd", "1c", 0.5, 0.5, 0], ["Pd", "2e", 0, 0.5, 0.5], ["Pd", "2h", 0.5, 0.5, 0.2032], ["Pd", "2h", 0.5, 0.5, 0.4008], ["Pd", "4i", 0, 0.5, 0.1047], ["Pd", "4i", 0, 0.5, 0.3017], ["Sn", "2g", 0, 0, 0.2028], ["Sn", "2g", 0, 0, 0.401]]}}, "values": {"formation_energy_eV_per_atom": -0.575, "energy_above_hull_meV_per_atom": 2, "cohesive_energy_eV_per_atom": 4.51, "band_gap_eV": 0.0, "states_at_fermi_level_per_eV_per_atom": 0.13, "unenhanced_sommerfeld_coefficient_mJ_per_K2_per_mol_of_atoms": 0.31, "density_g_per_cm3": 11.04, "volume_Å3_per_atom": 16.25, "magnetic_order": "none", "formation_energy_with_spin_orbit_eV_per_atom": -0.569, "band_gap_with_spin_orbit_eV": 0.0, "states_at_fermi_level_with_spin_orbit_per_eV_per_atom": 0.13, "dimensions_of_bonding": 3, "is_polar": false, "nearest_neighbours_Å": {"Pd–Sn": 2.81, "Y–Pd": 2.85}, "neighbours": {"Y": "12 Pd (4 at 2.85 and 8 at 2.91 Å) [cuboctahedron]", "Pd1": "4 Y at 2.85 Å and 8 Pd at 2.91 Å [cuboctahedron]", "Pd2, Pd3, Pd4 and Pd6": "4 Sn at 2.82 to 2.85 Å and 8 Pd at 2.82 to 2.85 Å [cuboctahedron]", "Pd5": "2 Sn at 2.81 Å, 8 Pd (2 at 2.82, 4 at 2.85 and 2 at 2.91 Å) and 2 Y at 2.91 Å", "Sn1 and Sn2": "12 Pd at 2.81 to 2.85 Å [cuboctahedron]"}, "shortest_distances_of_other_pairs_Å": {"Sn–Sn": 3.96}, "lowest_mixture_of_other_formulas": [{"formula": "Pd3Sn", "space_group": "Pm-3m", "share_of_atoms": 0.8, "formation_energy_eV_per_atom": -0.5, "structure_is_from": "the Materials Project"}, {"formula": "YPd3", "space_group": "Pm-3m", "share_of_atoms": 0.2, "formation_energy_eV_per_atom": -0.883, "structure_is_from": "the Materials Project"}], "energy_above_that_mixture_meV_per_atom": 2}, "notes_on_the_results": {"notes": ["The relaxed crystal is itself among the listed phases, one from Alexandria.", "No lower state came from starting with parallel spins."]}, "run_times": {"relaxation_and_ground_state": ["The learned potential PET-MAD, first guess at the structure, which DFT may not use (20 atoms): 13 s on 4 vCPUs (Intel Xeon).", "r²SCAN single point, 4 runs (20 atoms): from 29 s (98 k-points, light settings) to 54 s (98 k-points, spin-polarised, light settings) on 4 vCPUs (Intel Xeon), summing to 2.8 min.", "r²SCAN single point (20 atoms, 676 k-points): 33 s on 16 vCPUs (Intel Xeon).", "r²SCAN relaxation (20 atoms, 128 k-points, 4 steps): 22 s on 16 vCPUs (Intel Xeon).", "r²SCAN single point with band energies (20 atoms, 144 k-points, bands at 96 k-points): 24 s on 16 vCPUs (Intel Xeon).", "r²SCAN single point with density of states (20 atoms, 50 k-points, 400-point k-mesh for the density of states): 17 s on 16 vCPUs (Intel Xeon).", "r²SCAN+SOC single point with density of states (20 atoms, 50 k-points, 400-point k-mesh for the density of states): 72 s on 16 vCPUs (Intel Xeon).", "Together these used 57 vCPU-minutes."]}}